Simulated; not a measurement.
{"formula": "MnRh6Pd", "space_group": "P4/mmm", "property": "electric field gradients and quadrupole couplings", "method": {"name": "r²SCAN", "program": "our DFT code", "known_error": "In our tests on 74 crystals, none a known magnet or with a U, 83 quadrupole couplings lay typically 10% from the measured ones, but small ones can be far off, and in four salts with nearly degenerate d orbitals Fe's Mössbauer splittings were mostly 1.6 to 3 times too large."}, "notes": ["The gradients are for atoms at rest. Vzz is the tensor's principal value of largest size. A coupling is the size of eQVzz/h, for the isotope's tabulated quadrupole moment Q (Stone, IAEA, INDC(NDS)-0833, 2021). A site's number counts its element's sites in the structure's order.", "The gradient at Pd is what is left of large parts that cancel. In our repeats of gradients over 0.3 × 10²¹ V/m² that passed our other checks, our DFT code's and VASP's sizes differed by over a quarter at 3 of 36 sites of Pd and 12 of 55 of Pt.", "The gradients are those of the magnetic state, whose order, uneven filling of the orbitals or slight distortion can give a site a gradient or an asymmetry that the structure's symmetry forbids. Where it makes a site's atoms differ, the largest is given. An NQR line leaves out the hyperfine field of that order, which would split it.", "The remaining notes are on the crystal's structure and ground state.", "r²SCAN can give a metal moments that are too large, or that the real one lacks, and can choose the wrong order."], "caution": "Some of these results are doubtful; see the notes after them.", "structure": {"cell": {"a": 3.811, "c": 7.629}, "sites": [["Mn", "1a", 0, 0, 0], ["Rh", "1c", 0.5, 0.5, 0], ["Rh", "1d", 0.5, 0.5, 0.5], ["Rh", "4i", 0, 0.5, 0.2454], ["Pd", "1b", 0, 0, 0.5]], "relaxed_in": "r²SCAN", "starting_structure": "a calculated one from the Alexandria database"}, "values": {"sites": {"Mn": {"Vzz_1e21_V_per_m2": -0.27, "asymmetry": 0.0, "Vzz_axis": "along c", "isotope": "55Mn", "quadrupole_coupling_size_MHz": 2.16, "highest_NQR_line_MHz": 0.648}, "Rh1": {"Vzz_1e21_V_per_m2": -0.37, "asymmetry": 0.0}, "Rh2": {"Vzz_1e21_V_per_m2": 0.73, "asymmetry": 0.0}, "Rh3": {"Vzz_1e21_V_per_m2": 1.06, "asymmetry": 0.06}, "Pd": {"Vzz_1e21_V_per_m2": -2.05, "asymmetry": 0.0, "isotope": "105Pd", "quadrupole_coupling_size_MHz": 32.7, "highest_NQR_line_MHz": 9.82}}}, "ground_state": {"method": "r²SCAN", "program": "our DFT code", "energy_above_hull_meV_per_atom": 86, "magnetic_order": "antiferromagnetic"}, "notes_on_the_results": {"notes": ["By Löwdin's projections, Mn's d orbitals hold 5.50 electrons, and dxy + dx²−y² − (dxz + dyz)/2 − dz² is −0.01, with z along the axis of Vzz. These counts move charge from anions to cations, so they compare only between sites with like neighbours, and to about 0.03 electron. A positive imbalance makes Vzz more positive, but uneven p orbitals, which aren't counted, often outweigh it.", "At Rh1, Rh2, Rh3 and Pd, a coarser mesh of k-points may change the gradient by up to a quarter, or by 0.04 × 10²¹ V/m² where it is small."]}, "run_times": {"this_property": ["Our DFT code, r²SCAN single point with electric field gradients, 2 runs (16 atoms, spin-polarised): 43 s (392 k-points) and 66 s (864 k-points) on 16 vCPUs (Intel Xeon).", "Our DFT code, r²SCAN single point (16 atoms, 392 k-points, spin-polarised): 59 s on 16 vCPUs (Intel Xeon).", "Together these used 45 vCPU-minutes."]}}